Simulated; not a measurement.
{"formula": "SrYAuS3", "space_group": "Cmcm", "property": "relaxed structure and formation energy", "method": {"name": "r²SCAN", "program": "dft", "known_error": "On compounds other than oxides and halides in our tests, it missed measured formation enthalpies by 0.06 eV per atom and volumes by 1.6% on average. Its competing phases and elements may have used any of our builds. Put on one zero, their energies agreed within 0.13 meV per atom in nine of ten, but about one magnetic run in fifty ended in another state."}, "notes": ["A learned potential took the relaxation's first steps, and DFT finished it. No distortion of lower symmetry was looked for, except any that an order of spins or orbitals brings, so the crystal may be unstable against one.", "The values with spin–orbit coupling rest on a further run, with no atom moved. All the others leave it out.", "The hull is built from a list of measured and predicted phases of these elements, in the same method. Most of those were relaxed by a learned potential and then loosely by DFT, which in a few left the potential's cell as it was.", "In our tests the cohesive energies of 22 transition metals missed by 0.4 eV per atom on average, and a compound carries its elements' errors in proportion.", "A label such as S1 counts that element's sites, in the structure's order.", "Our list of phases has no other structure of this formula, so none was compared.", "The gap in r²SCAN is typically 20 to 30% too narrow, by our tests."], "values": {"formation_energy_eV_per_atom": -1.784, "energy_above_hull_meV_per_atom": 90, "cohesive_energy_eV_per_atom": 4.82, "band_gap_eV": 2.02, "gap_is_direct": true, "least_direct_gap_eV": 2.02, "density_g_per_cm3": 5.68, "volume_Å3_per_atom": 22.89, "magnetic_order": "none", "formation_energy_with_spin_orbit_eV_per_atom": -1.784, "band_gap_with_spin_orbit_eV": 1.96, "least_direct_gap_with_spin_orbit_eV": 1.96, "dimensions_of_bonding": 3, "is_polar": false, "nearest_neighbours_Å": {"Au–S": 2.46, "Y–S": 2.79, "Sr–S": 2.97}, "neighbours": {"Sr": "8 S (2 at 2.97, 4 at 3.19 and 2 at 3.47 Å) and 2 Au at 3.48 Å", "Y": "6 S (4 at 2.79 and 2 at 2.82 Å) and 4 Au at 3.30 Å [YS₆ octahedron, angles 85 to 95°]", "Au": "4 S (2 at 2.46 and 2 at 2.57 Å) and 4 Y at 3.30 Å [AuS₄ tetrahedron, angles 103 to 111°]", "S1": "2 Au at 2.57 Å, 2 Y at 2.82 Å and 2 Sr at 2.97 Å", "S2": "1 Au at 2.46 Å, 2 Y at 2.79 Å and 3 Sr (2 at 3.19 and 1 at 3.47 Å)"}, "lowest_mixture_of_other_formulas": [{"formula": "SrY2S4", "space_group": "Pnma", "share_of_atoms": 0.583, "formation_energy_eV_per_atom": -2.462, "structure_is_from": "the Materials Project"}, {"formula": "SrAu2S2", "space_group": "I4_1/amd", "share_of_atoms": 0.417, "formation_energy_eV_per_atom": -1.051, "structure_is_by_analogy": true}], "energy_above_that_mixture_meV_per_atom": 90}, "structure": {"cell": {"a": 4.013, "b": 13.273, "c": 10.311}, "sites": [["Sr", "4c", 0, 0.2484, 0.25], ["Y", "4a", 0, 0, 0], ["Au", "4c", 0, 0.5347, 0.25], ["S", "4c", 0, 0.9135, 0.25], ["S", "8f", 0, 0.3597, 0.5542]], "relaxed_in": "r²SCAN", "before_relaxation": {"source": "a calculated one from the Open Quantum Materials Database", "space_group": "Cmcm", "cell": {"a": 4.023, "b": 13.32, "c": 10.333}, "sites": [["Sr", "4c", 0, 0.2472, 0.25], ["Y", "4a", 0, 0, 0], ["Au", "4c", 0, 0.5327, 0.25], ["S", "4c", 0, 0.9115, 0.25], ["S", "8f", 0, 0.3595, 0.5544]]}}, "notes_on_the_results": {"notes": ["Through its 8 S, Sr shares faces with 2 Sr, edges with 4 Sr, 6 Y and 3 Au, and corners with 4 Y and 4 Au. Through its 6 S, Y shares edges with 6 Sr, 2 Y and 4 Au, and corners with 4 Sr and 2 Y (Y–S–Y 132°). Through its 4 S, Au shares edges with 3 Sr and 4 Y, and corners with 4 Sr and 2 Au (Au–S–Au 103°).", "The formation energy is relative to fcc Sr (ferromagnetic in r²SCAN, unlike the real metal; the moments lower that metal by about 8 meV per Sr atom), hcp Y (ferromagnetic in r²SCAN, unlike the real metal; the moments lower that metal by about 40 meV per Y atom), fcc Au and orthorhombic S₈.", "No moments survive from a start with parallel spins.", "The band gap is direct, at Γ."]}, "run_times": {"relaxation_and_ground_state": ["The learned potential PET-MAD, first guess at the structure, which DFT may not use (12 atoms): 10 s on 4 vCPUs (Intel Xeon).", "r²SCAN single point, 3 runs (12 atoms): from 8 s (24 k-points) to 19 s (162 k-points) on 4 vCPUs (AMD EPYC), summing to 40 s.", "r²SCAN relaxation (12 atoms, 48 k-points, 5 steps): 17 s on 4 vCPUs (AMD EPYC).", "r²SCAN single point with band energies, 2 runs (12 atoms, 48 k-points): 8 s (bands at 4 k-points) and 19 s (bands at 50 k-points) on 4 vCPUs (AMD EPYC).", "r²SCAN+SOC single point with band energies (12 atoms, 24 k-points, bands at 8 k-points): 8 s on 16 vCPUs (AMD EPYC).", "Together these used 8.4 vCPU-minutes."]}}